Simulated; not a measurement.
{"formula": "Zn2InSbO6", "space_group": "R3", "property": "refractive index and optical absorption", "method": {"name": "r²SCAN by independent particles, moved to HSE06's gap, without excitons, local fields, phonons or spin–orbit coupling", "program": "dft", "known_error": "In our tests on 54 crystals with direct gaps over 1.2 eV, it missed the refractive index measured below the gap by 3% on average, while Abbe numbers were about a quarter too high, and absorption near the edge was often only half the measured."}, "notes": ["If p, d or f levels of Sb form a band edge, spin–orbit coupling mixes them, which can brighten a weak or forbidden transition, though not one that parity forbids.", "The onsets share the error of HSE06's gap. In our tests on 31 oxides and halides of Zn, Cd, Ga, In, Ge, Sn or Sb, HSE06's gap was nearly always narrower than the measured one, by 0.55 eV on average.", "The remaining notes are on the crystal's structure and ground state.", "The gap of an oxide of Zn, Cd, In or tetravalent Sn in r²SCAN is often half the real one."], "values": {"refractive_index_at_long_wavelengths": 1.97, "electronic_permittivity": 3.89, "refractive_index_at_589_nm": 2.02, "refractive_index_at_589_nm_by_polarisation": {"across c": 2.03, "along c": 2.0}, "birefringence_at_long_wavelengths": 0.033, "birefringence_at_589_nm": 0.033, "abbe_number": 29, "onset_of_direct_absorption_at_1_per_μm_eV": 3.71, "onset_above_band_gap_eV": 0.62, "onset_of_direct_absorption_at_10_per_μm_eV": 4.4, "direct_absorption_at_589_nm_per_μm": 0, "efficiency_of_an_ideal_solar_cell_0.5_μm_thick_by_direct_absorption_percent": 0.9}, "structure": {"cell": {"a": 5.281, "c": 14.074}, "sites": [["Zn", "3a", 0, 0, 0], ["Zn", "3a", 0, 0, 0.4951], ["In", "3a", 0, 0, 0.218], ["Sb", "3a", 0, 0, 0.7113], ["O", "9b", 0.0022, 0.7089, 0.6197], ["O", "9b", 0.0271, 0.339, 0.7808]], "relaxed_in": "r²SCAN", "starting_structure": "a calculated one, made by putting other elements into a structure from the Materials Project or the Crystallography Open Database and relaxing it with the learned potential PET-OMat"}, "ground_state": {"method": "r²SCAN", "program": "dft", "energy_above_hull_meV_per_atom": 13, "magnetic_order": "none"}, "notes_on_the_results": {"notes": ["Every transition is moved up by 1.16 eV, which makes the least direct gap 3.10 eV, as in HSE06. That is also its band gap, to within 0.02 eV.", "The transition across r²SCAN's least direct gap, at Γ, is weak: its Kane energy 2|p|²/m is 0.06 eV, as a mean over polarisations (0.09 across c and 0.00 along c). That is summed over the 2 transitions within about 0.03 eV of the lowest. The first transition at that point whose mean Kane energy is 1 eV or more lies 0.62 eV higher.", "Direct absorption that is under 1 per μm, but can still matter in a thick piece, begins at the least direct gap of 3.10 eV.", "The polarisations' onsets lie close together: their spread, from where one reaches 1 per μm to where all do, is 0.06 eV.", "Sunlight (AM1.5G) offers 1.4 mA/cm² above the band gap of 3.09 eV, of which a film 500 nm thick on a mirror, with no reflection at its front, absorbs 0.4. With only the radiative loss of a perfect absorber with that gap, a film's efficiency would be 0.9%."]}, "run_times": {"this_property": ["HSE06 single point with band energies (10 atoms, 98 k-points, bands at 3 k-points): 23 s on 16 vCPUs (AMD EPYC).", "r²SCAN single point with independent-particle optics, 2 runs (10 atoms, 162 k-points): 16 s (1 k-point for the optics, 15 empty bands) and 9.0 min (27 empty bands) on 4 vCPUs (AMD EPYC).", "Together these used 43 vCPU-minutes."]}}